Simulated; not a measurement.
{"formula": "Cu2ZnF6", "space_group": "Pnnm", "property": "relaxed structure and formation energy", "method": {"name": "r²SCAN+U (U = 3 eV on Cu)", "program": "dft", "known_error": "On oxides, oxysalts and halides of mono- and divalent Cu in our tests, each left out of the fit of its elements' energies, it missed measured formation enthalpies by 0.02 eV per atom on average. Its competing phases and elements may have used one too. Put on one zero, their energies agreed within 0.13 meV per atom in nine of ten, but about one magnetic run in fifty ended in another state."}, "notes": ["DFT took every step of the relaxation. No distortion of lower symmetry was looked for, except any that an order of spins or orbitals brings, so the crystal may be unstable against one.", "The hull is built from a list of measured and predicted phases of these elements, in the same method. Most of those were relaxed by a learned potential and then loosely by DFT, which in a few left the potential's cell as it was.", "The energies of the metals with a U, and of O₂, F₂ and Cl₂, each have a shift that is fitted to measured formation enthalpies.", "A label such as F1 counts that element's sites, in the structure's order.", "The formation energy is relative to Cu's fitted energy, hcp Zn and F₂'s fitted energy.", "Our list of phases has no other structure of this formula, so none was compared.", "In our tests on five chlorides and bromides, the gap in r²SCAN with a U was up to 1.5 eV too narrow. We have tested no fluoride, whose gap may be several eV too narrow.", "r²SCAN+U can choose the wrong magnetic order, or give one to a crystal that really has none."], "caution": "Some of these results are doubtful; see the notes after them.", "structure": {"cell": {"a": 4.547, "b": 5.611, "c": 8.415}, "sites": [["Cu", "4e", 0, 0, 0.1792], ["Zn", "2c", 0, 0.5, 0], ["F", "4g", 0.1943, 0.1614, 0], ["F", "8h", 0.2471, 0.1463, 0.3321]], "relaxed_in": "r²SCAN+U (U = 3 eV on Cu)", "before_relaxation": {"source": "a calculated one from the Alexandria database", "space_group": "Pnnm", "cell": {"a": 4.634, "b": 5.724, "c": 8.513}, "sites": [["Cu", "4e", 0, 0, 0.1799], ["Zn", "2c", 0, 0.5, 0], ["F", "4g", 0.1924, 0.1615, 0], ["F", "8h", 0.2463, 0.1463, 0.3313]]}}, "values": {"formation_energy_eV_per_atom": -2.08, "energy_above_hull_meV_per_atom": 40, "band_gap_eV": 3.01, "gap_is_direct": false, "least_direct_gap_eV": 3.03, "density_g_per_cm3": 4.74, "volume_Å3_per_atom": 11.93, "magnetic_order": "antiferromagnetic", "kind_of_order_is_decided_in_this_method": true, "net_moment_μB_per_formula_unit": 0.0, "dimensions_of_bonding": 3, "is_polar": false, "nearest_neighbours_Å": {"Cu–F": 1.89, "Zn–F": 2.0}, "neighbours": {"Cu": "6 F (2 at 1.89, 2 at 1.97 and 2 at 2.30 Å) [CuF₆ octahedron, uneven bonds, angles 78 to 98°]", "Zn": "6 F (4 at 2.00 and 2 at 2.10 Å) [ZnF₆ octahedron, angles 83 to 97°]", "F1": "2 Cu at 1.97 Å and 1 Zn at 2.10 Å", "F2": "2 Cu at 1.89 and 2.30 Å and 1 Zn at 2.00 Å"}, "shortest_distances_of_other_pairs_Å": {"Cu–Cu": 3.02, "Cu–Zn": 3.19}, "lowest_mixture_of_other_formulas": [{"formula": "CuF2", "space_group": "P2_1/c", "share_of_atoms": 0.667, "formation_energy_eV_per_atom": -1.878, "structure_is_from": "the Materials Project"}, {"formula": "ZnF2", "space_group": "P4_2/mnm", "share_of_atoms": 0.333, "formation_energy_eV_per_atom": -2.605, "structure_is_from": "the Materials Project"}], "energy_above_that_mixture_meV_per_atom": 40}, "notes_on_the_results": {"notes": ["Started from a learned potential's guess instead, DFT relaxes the crystal into another form, which isn't clearly lower.", "Occupations of the d shells' natural orbitals, out of 1 for each spin, with U = 3 eV on Cu: Cu, majority 1.00 × 2, 0.99 × 3 and minority 1.00 × 2, 0.99 × 2, 0.21.", "The electrons with a U may settle in several states, and this is the lowest that a search found in this cell.", "The band gap is indirect, from Γ to the zone-boundary point k = (0.5, 0.5, 0.5). The least direct gap lies at a point near k = (0.19, 0, 0.5). Here k is in the reciprocal axes of the conventional cell."]}, "run_times": {"relaxation_and_ground_state": ["The learned potential PET-MAD, first guess at the structure, which DFT may not use (18 atoms): 10 s on 4 vCPUs (AMD EPYC).", "r²SCAN+U single point, 31 runs: from 9 s (18 atoms, 48 k-points, light settings) to 49 s (36 atoms, 24 k-points, spin-polarised, light settings) on 4 vCPUs (AMD EPYC), summing to 12 min.", "r²SCAN+U single point, 21 runs (spin-polarised): from 11 s (36 atoms, 24 k-points, light settings) to 42 s (18 atoms, 180 k-points) on 16 vCPUs (AMD EPYC), summing to 6.8 min.", "r²SCAN+U search for the lowest filling of the orbitals, 4 runs (18 atoms, 18 k-points, spin-polarised, light settings): 23 s to 3.3 min each on 4 vCPUs (AMD EPYC), summing to 6.2 min.", "r²SCAN+U relaxation, 3 runs (18 atoms, spin-polarised): from 11 s (48 k-points, 5 steps) to 20 s (48 k-points, 8 steps) on 16 vCPUs (AMD EPYC), summing to 44 s.", "r²SCAN+U single point with band energies, 2 runs (18 atoms, 180 k-points, spin-polarised): 31 s (bands at 25 k-points) and 61 s (bands at 71 k-points) on 16 vCPUs (AMD EPYC).", "Together these used 3.6 vCPU-hours."]}}